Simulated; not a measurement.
{"step": "CH3NCH* → CH3NC* + H*", "face": "Rh(111)", "about": "Part of a network of reactions for the thermal atomic layer deposition of Rh on itself. The slab was cut from the crystal at rev-vdW-DF2's lattice (a = 3.811 Å), and is 6.6 Å thick, with its lowest 50% of atoms held. In rev-vdW-DF2's tests of this slab with Cl, CO and an adatom, a finer k-mesh than the energies' moved an energy of adsorption by up to 0.01 eV (0.6%), a wider cell (where the site was the same) by 0.04 eV (2.1%), and more held layers by 0.06 eV (3.0%), where the percentages are of those energies' mean size. The clean slab has no moment in rev-vdW-DF2, but r²SCAN+rVV10 has a magnetic state that is 3 meV an atom lower, which isn't used.", "method": "Plane-wave PAW DFT in our DFT code. rev-vdW-DF2 made the structures and vibrations, from starts that learned potentials proposed, and r²SCAN+rVV10, optB88-vdW and RPBE are single points on those structures. optB88-vdW is close kin to rev-vdW-DF2, so their agreement shows little, and RPBE has no dispersion, so it binds large fragments too weakly. A star marks what is adsorbed. Each fragment is alone in its cell on a clean face, where a film that grows is crowded and rough. Energies are electronic, with no zero-point energy unless they say so. The slab is Rh64, with its lowest 32 atoms held, in a cell of 1.01 nm² by 22.5 Å, with a dipole correction. Its k-mesh is 2×2 shifted for structures and 3×3 shifted for energies, which are extrapolated from a Gaussian smearing of 0.2 eV. Each energy had a search for lower electronic states. rev-vdW-DF2's also tested for a magnet, and the other methods have spin only where it found one. Wavenumbers are with the slab held still, so by the reduced mass the stretch of a bond to one of its atoms is too low, by up to about half where that atom is much the lighter. Reactants and products are each at their lowest found, and apart, from runs that aren't among those timed here. Atoms count as bonded within 1.22 times the sum of their covalent radii plus 0.1 Å, and hollows of different stacking aren't told apart.", "search": "The learned potential PET-MAD began 18 scans and 40 guesses with the bonds half made, and refined the lowest, which it also tried at 24 other places. Another learned potential climbed from 32 copies of the lowest tops. DFT tried 4 of the lowest paths, and a lower one may exist. Moves between sites and conformers are taken to be faster than the step. One calculator jumped between all these structures, which is the likely cause of any warning on its trajectory's energy.", "known_errors": ["Against 15 barriers of small molecules on Ru, Rh, Ir and NiAl, derived from measurements (three are those of functionals that match molecular beams, one of them RPBE), the mean absolute error was 0.41 eV (46% of the mean size) in rev-vdW-DF2, 0.50 (55%) in r²SCAN+rVV10, 0.35 (39%) in optB88-vdW and 0.16 (18%) in RPBE. On average rev-vdW-DF2 put the 7 from the gas 0.56 eV (77%) too low, the 5 splittings on the surface 0.29 eV (31%) too low and the 3 recombinations 0.28 eV (22%) too high. In rev-vdW-DF2, 29 differences between them of over 0.2 eV (0.87 on average) were 58% off, and 86% had the right sign. So rev-vdW-DF2 missed our pass mark (0.2 eV and 25%, with differences under 50% off and 85% right in sign). RPBE met it. Trends between faces are barely tested. No measured case had a halogen, a precursor or a large ligand, or was on Mo or a silicide.", "A random 162 steps were searched again on PET-MAD alone, about three times as hard and from another seed. In rev-vdW-DF2 its top was over 0.1 eV lower (about 14% of a typical barrier) in 24, and that much higher in 11. Only 10 of the lower ones were converged saddles that lead to the products, and those were at most 0.5 eV lower.", "As a test of the program alone, VASP made r²SCAN+rVV10 single points on the same structures for 1099 steps of smaller fragments without spin. Its barriers differed from our DFT code's by a mean 0.004 eV (0.6% of their mean size), and by at most 0.03."], "outcome": "The top is a saddle that was converged on DFT's forces, with a negative curvature along its mode. DFT relaxations from its two sides gave the structures before and after it. Those could stop at 0.05 eV/Å, so either may be a shelf and no true minimum.", "top_above_the_reactants_eV": {"rev-vdW-DF2": 0.77, "r²SCAN+rVV10": 0.75, "optB88-vdW": 0.82, "RPBE": 0.7, "range": "0.12 eV, 16% of their mean size (0.07 eV without RPBE)"}, "reaction_energy_eV": {"rev-vdW-DF2": 0.02, "r²SCAN+rVV10": 0.04, "optB88-vdW": 0.03, "RPBE": -0.21, "range": "0.25 eV, of values near zero (0.02 eV without RPBE)", "signs": "differ, but only by RPBE's"}, "rates": {"about": "By transition-state theory, at kT/h over the highest in free energy of the top and the two sides, with no tunnelling, diffusion or count of equivalent paths. Where two fragments meet, a constant is per site, and is to be multiplied by both coverages. The adsorbate's atoms vibrate harmonically on a rigid slab, with imaginary modes and those under 50 cm⁻¹ raised to that, which understates the entropy of what is loosely bound.", "°C": [200, 300, 400], "forward": {"rev-vdW-DF2_zero_point_change_to_the_top_eV": -0.16, "rev-vdW-DF2_prefactor_over_the_top_at_300_°C_per_s": "2.0e+13", "log10_rate_constant_per_s": {"rev-vdW-DF2": [6.7, 7.9, 8.8], "r²SCAN+rVV10": [6.9, 8.1, 8.9], "optB88-vdW": [6.2, 7.5, 8.5], "RPBE": [7.4, 8.5, 9.3], "range": [1.2, 1.0, 0.8], "range_without_RPBE": [0.7, 0.6, 0.4]}}, "backward": {"rev-vdW-DF2_zero_point_change_to_the_top_eV": 0.01, "rev-vdW-DF2_prefactor_over_the_top_at_300_°C_per_s": "7.5e+11", "log10_rate_constant_per_s": {"rev-vdW-DF2": [3.7, 5.2, 6.2], "r²SCAN+rVV10": [4.2, 5.5, 6.5], "optB88-vdW": [3.5, 4.9, 6.0], "RPBE": [2.1, 3.8, 5.0], "range": [2.1, 1.7, 1.5], "range_without_RPBE": [0.7, 0.6, 0.5]}}}, "in_rev-vdW-DF2": {"apart": {"CH3NCH*": "C to 2 Rh; N to 2 Rh", "CH3NC*": "C to 3 Rh", "H*": "H to 3 Rh"}, "along_the_path": {"before": {"eV_against_the_top_on_the_structures_mesh": -0.82, "parting_C1–H2_Å": 1.1, "bonded": "C to 2 Rh; N to 2 Rh"}, "top": {"eV_against_the_top_on_the_structures_mesh": 0.0, "parting_C1–H2_Å": 1.42, "bonded": "C to 3 Rh; H to 1 Rh; N to 1 Rh"}, "after": {"eV_against_the_top_on_the_structures_mesh": -0.79, "parting_C1–H2_Å": 3.15, "bonded": "C to 3 Rh; H to 3 Rh"}}, "at_the_top": {"bonds_to_the_slab_Å": {"C1–Rh(s)": [2.0, 2.06, 2.13], "H2–Rh(s)": [1.67], "N3–Rh(s)": [2.21]}, "own_bonds_Å": {"C1–N3": 1.3, "N3–C4": 1.46, "C4–H5": 1.1, "C4–H6": 1.1, "C4–H7": 1.11}, "bader_charge_e": -0.3, "bader_charges_e": {"C1": 0.33, "H2": 0.01, "N3": -1.07, "C4": 0.34, "H5": 0.04, "H6": 0.04, "H7": 0.02}, "work_function_eV": {"clean": 5.43, "with_it": 4.88}, "d_band_centre_of_the_bonded_atoms_when_clean_eV": -1.77, "largest_move_of_a_slab_atom_Å": 0.12, "wavenumbers_cm-1": "598i 91 122 143 240 272 283 429 503 722 924 1054 1106 1352 1408 1431 1455 1734 2873 2965 3038", "structure_Å": "C1 0.00 0.00 1.38; H2 1.09 -0.84 1.74; N3 -0.13 1.02 2.17; C4 0.85 1.41 3.19; H5 0.66 0.82 4.10; H6 0.71 2.47 3.42; H7 1.88 1.24 2.84; Rh(s) 1.42 -0.75 0.10; Rh(s) 0.02 1.67 0.07; Rh(s) -1.35 -0.74 0.10"}}, "run_times": ["a search for a fragment's poses with the learned potential PET-MAD (71 atoms): 471 s on 16 vCPUs (AMD EPYC).", "a search for a step's saddles with the learned potential PET-MAD (71 atoms): 902 s on 16 vCPUs (AMD EPYC).", "rev-vdW-DF2 search for a saddle and its ends in our DFT code, with the learned potential PET-MAD choosing the steps, 2 runs (71 atoms): 539 to 964 s each on 16 vCPUs (AMD EPYC).", "rev-vdW-DF2 relaxation of a slab in our DFT code (64 atoms): 27 s on 16 vCPUs (AMD EPYC).", "rev-vdW-DF2 single point on a slab in our DFT code, with a search for lower electronic states, 3 runs (64 to 71 atoms): 21 to 363 s each on 16 vCPUs (AMD EPYC).", "r²SCAN+rVV10 single point on a slab in our DFT code, with a search for lower electronic states, 2 runs (64 to 71 atoms): 103 to 210 s each on 16 vCPUs (AMD EPYC).", "optB88-vdW single point on a slab in our DFT code, with a search for lower electronic states, 2 runs (64 to 71 atoms): 43 to 58 s each on 16 vCPUs (AMD EPYC).", "RPBE single point on a slab in our DFT code, with a search for lower electronic states, 2 runs (64 to 71 atoms): 26 to 63 s each on 16 vCPUs (AMD EPYC).", "searches for saddles and their ends with a learned potential, and not DFT (71 atoms): 18 s on one shared H100.", "rev-vdW-DF2 force constants of an adsorbate by finite differences in our DFT code, 2 runs (71 atoms): 301 to 434 s each on 16 vCPUs (AMD EPYC)."]}